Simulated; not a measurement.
{"series": "Guests making the same hops into vacancies of amorphous WSi₂, in which only the guest changes", "guest": "Na", "host": "amorphous WSi₂", "what": "One Na atom on a site of W, hopping into a vacancy of that site's element beside it. A real glass needn't diffuse by vacancies, which can close up, above all when it's warm.", "method": "Plane-wave PAW DFT in our DFT code, in neutral cells at the host's own lattice, with a Gaussian smearing of 0.1 eV and no vibrational terms. r²SCAN relaxed the atoms to about 0.025 eV/Å, and ran climbing-image elastic bands to 0.06, at the one k-point (¼, ¼, ¼) and without the program's default test that a top has only one unstable direction. Its energies are single points with a search for lower electronic states, on a shifted 2×2×2 mesh, with a smooth cutoff centred on 510 eV, and are extrapolated to no smearing. PBEsol and RPBE have the same structures, scaled to the host's volume in that functional, with no relaxation or search of their own, so a very low barrier can come out negative. They start from r²SCAN's state, or for a foreign guest from V to Ni afresh, with a moment on it.", "search": "The learned potential PET-MAD-S 1.6 tried 24 random vacancies, each with up to three of its nearest like atoms. 23 stayed open at both ends of a hop with a barrier, and each took its easiest such hop. r²SCAN ran 12 of them for the host's own atom, and these are among those that it confirmed. So they aren't a fair sample of all its sites, and probably favour that atom over a guest. A guest starts from that atom's band. The potential also relaxed three bowed paths for it, and r²SCAN ran the lowest that went another way, if that was about as low. Other neighbours' hops, and the vacancy's way back round the guest, weren't tried.", "definitions": "The substitution energy is that of exchanging a host atom for the guest, with both elements as reservoirs. It and the binding count from any lower state to which the host relaxed once its atom was put back (host_settled_by_eV). A vacancy's formation energy is against its own element too. The binding is positive where the guest makes the vacancy cheaper to form. The barrier is the path's top over its start. The activation over the host's own atom is the guest's barrier, less that atom's on the same hop and less the binding. An element's reference is its crystal, relaxed in each functional: body-centred cubic Na; body-centred cubic W. A rate is (kT/h) exp(−barrier/kT), with that prefactor assumed, for a guest that is already at the start. It ignores the hop back, and so is no rate of diffusion. Neighbours lie within 0.45 Å of the sum of the two covalent radii. Charges and volumes are Bader's, and are null where the program warned of unstable basins at or beside the guest, and for Be, whose charges proved erratic. Moments are Hirshfeld's, and in a host that is otherwise no magnet a small one on the cell alone may be an artefact. atoms_near lists those within 3.6 Å of the guest, by their x, y and z from it in Å. band is at the one k-point, and gives each image's distance of the guest from its start in Å, and its energy in eV. Of the other bands, an unfinished one was usually stopped as too high, so its top is no saddle, and one to no well ends under 0.05 eV below its top. band's_warnings are the program's own codes. estimated_change_at_a_relaxed_volume_eV comes from the pressures and the bulk modulus, and isn't included in any value.", "lab_check": "This sort of host hasn't been checked. In metallic glasses, changes between guests in the main method's mean activation over the host's own atom missed those in measured activation energies of diffusion by 105% of their size.", "known_errors": "Sites differ, and one guest's barriers in one host scatter by a median 60% of their mean. A missed path leaves a barrier too high. Twice as many bowed paths from another seed moved 48 barriers by a mean of 0.000 eV (0.0% of their mean size). Going from the one k-point to the mesh moved 1309 barriers of voids and vacancies by a mean of 0.05 eV (5% of their mean size), and a 3×3×3 mesh then moved 16 voids' barriers by a mean of 0.02 eV (1% of their mean size). VASP's r²SCAN, on the same structures, differed from 23 barriers by a mean of 0.005 eV (0.5% of their mean size). The test of a top's order left 13 voids' barriers unchanged, 12 of them in metallic glasses. Three more, in trial cells of nitrides, gave no comparison, as the repeat found a lower start. No larger cell was tried.", "the_host": {"cells": "3 periodic cells with no surface, chosen from four or five for a low energy and no strong Bragg peak, though so small a cell can be partly ordered or demixed. Learned potentials quenched them from the melt (NEP89, under 1 GPa, at about 2 and 10 K/ps). The learned PET-MAD-S 1.6 annealed each briefly and kept whichever of 580 or more local disturbances, swaps of unlike atoms among them, lowered it, and r²SCAN relaxed it to about zero stress. Such a glass can still settle further, and a deposited film can be more porous, less pure or crystalline.", "atoms_in_a_cell": {"Si": 72, "W": 36}, "in_r²SCAN_without_spin": {"density_g_cm3": 9.02, "one_cell's_rough_bulk_modulus_GPa": 180, "states_at_the_Fermi_level_per_eV_and_atom": 0.32, "mean_Bader_charges_e": {"Si": -0.1, "W": 0.2}}}, "over_the_hops": {"on_W_sites": {"substitution_energy_eV": {"count": 4, "mean": {"r²SCAN": 2.03, "PBEsol": 2.17, "RPBE": 2.08}, "r²SCAN's_range": [2.39], "r²SCAN's_standard_error": 0.14, "methods'_agreement_beyond_0.05_eV": {"on_each_member's_sign": {"agree": 4, "disagree": 0}, "on_each_pair's_order": {"agree": 5, "disagree": 0, "too_close_to_tell": 1}}}, "activation_over_the_host's_own_atom_eV": {"count": 1, "mean": {"PBEsol": -2.25, "RPBE": -2.23}, "methods'_agreement_beyond_0.05_eV": {"on_each_member's_sign": {"agree": 1, "disagree": 0}}}}}, "hops": [{"hop": 1, "cell": 1, "between_sites_of": "W", "left_the_site": "With no vacancy beside it, the guest slid 1.2 Å off the site.", "no_binding": "Beside the vacancy the guest led to an arrangement that is lower for the host's own atom too, and that gain would count as binding.", "doubts": ["At the start, the guest lies over 1 Å from its place in the hop of the host's own atom.", "Some of these results are doubtful; see the notes after them."], "substitution_energy_eV": {"r²SCAN": 1.99, "PBEsol": 2.14, "RPBE": 1.97}, "barrier_of_the_host's_own_atom_eV": {"r²SCAN": 3.1, "PBEsol": 2.87, "RPBE": 2.85}, "vacancy's_formation_energy_with_no_guest_eV": {"PBEsol": 0.67, "RPBE": 0.39}, "host_settled_by_eV": {"r²SCAN": 0.33}, "in_r²SCAN": {"with_no_vacancy": {"distance_from_the_site_Å": 1.2, "neighbours": {"Si": {"count": 8, "shortest_Å": 2.68, "mean_Å": 2.89}, "W": {"count": 4, "shortest_Å": 3.43, "mean_Å": 3.55}}, "charge_e": 0.8, "volume_Å³": 7.8, "moment_μB": 0.0}, "at_the_start": {"neighbours": {"Si": {"count": 8, "shortest_Å": 2.69, "mean_Å": 2.9}, "W": {"count": 4, "shortest_Å": 3.59, "mean_Å": 3.62}}, "charge_e": 0.8, "volume_Å³": 8.0, "moment_μB": 0.0, "atoms_near": "Si 2.63 -0.07 0.55; Si -2.15 -0.18 -1.65; Si -1.32 -2.04 1.35; Si -2.04 1.07 1.60; Si 1.86 2.26 0.53; Si 1.50 1.18 -2.33; Si -0.21 -0.42 -3.04; Si 1.32 -2.85 0.42; Si -0.18 -2.85 -1.59; Si -0.02 1.57 2.93; W -1.28 -0.56 3.31; W -0.45 3.31 1.31"}, "at_the_top": {"neighbours": {"Si": {"count": 8, "shortest_Å": 2.64, "mean_Å": 2.75}, "W": {"count": 1, "shortest_Å": 3.36, "mean_Å": 3.36}}, "charge_e": 0.78, "volume_Å³": 7.5, "moment_μB": 0.0}, "moving_most_across_the_top": "the guest", "at_the_end": {"neighbours": {"Si": {"count": 8, "shortest_Å": 2.65, "mean_Å": 2.86}, "W": {"count": 2, "shortest_Å": 3.26, "mean_Å": 3.3}}, "charge_e": 0.8, "volume_Å³": 7.8, "moment_μB": 0.0}, "jump_Å": 2.98, "neighbours_left_behind": 10, "other_atoms_that_moved_over_1_Å": ["Si 2.3", "Si 2.0", "Si 1.9", "Si 1.5", "Si 1.3", "Si 1.2"], "band": [[0.0, 0.0], [0.2, 0.17], [0.3, 0.46], [0.2, 1.45], [0.7, 1.74], [1.5, 1.56], [2.8, 0.9], [2.9], [2.7, 0.23], [2.8, 0.35], [3.0, 0.28]], "band's_warnings": ["neb_end_point"], "moved_with_spin": false, "rise_in_the_cell's_pressure_from_start_to_top_GPa": 0.12, "estimated_change_at_a_relaxed_volume_eV": {"barrier": -0.01}}, "notes_on_the_results": {"doubts": ["The host settled by 0.3 eV around this guest, so its cell is no longer quite the one that other guests met."]}}, {"hop": 2, "cell": 1, "between_sites_of": "W", "substitution_energy_eV": {"r²SCAN": 2.02, "PBEsol": 2.1, "RPBE": 2.08}, "barrier_of_the_host's_own_atom_eV": {"r²SCAN": 2.32, "RPBE": 2.23}, "vacancy's_formation_energy_with_no_guest_eV": {"r²SCAN": 2.34, "PBEsol": 2.19, "RPBE": 1.98}, "in_r²SCAN": {"with_no_vacancy": {"distance_from_the_site_Å": 0.3, "neighbours": {"Si": {"count": 8, "shortest_Å": 2.56, "mean_Å": 2.74}, "W": {"count": 5, "shortest_Å": 2.8, "mean_Å": 3.01}}, "charge_e": 0.75, "volume_Å³": 6.4, "moment_μB": 0.0}, "at_the_start": {"neighbours": {"Si": {"count": 8, "shortest_Å": 2.61, "mean_Å": 2.82}, "W": {"count": 4, "shortest_Å": 2.84, "mean_Å": 3.1}}, "charge_e": 0.77, "volume_Å³": 7.0, "moment_μB": 0.0, "atoms_near": "Si -1.74 -1.06 -1.64; Si -0.90 2.14 -1.23; Si -0.26 -1.35 2.28; Si 1.80 -1.83 -1.07; Si 1.82 1.47 -1.57; W 2.16 -1.31 1.31; Si 1.27 2.65 0.44; W 0.88 1.13 2.61; Si -1.22 2.41 1.31; Si -2.74 -1.16 0.78; W -2.98 1.09 -0.28; Si -0.39 0.19 -3.29; W -2.14 0.41 2.63"}, "at_the_top": {"neighbours": {"Si": {"count": 8, "shortest_Å": 2.6, "mean_Å": 2.85}, "W": {"count": 4, "shortest_Å": 2.86, "mean_Å": 3.12}}, "charge_e": 0.77, "volume_Å³": 7.3, "moment_μB": 0.0, "atoms_near": "Si -1.59 0.05 -2.05; Si -0.10 -1.13 2.34; Si -0.63 2.34 -1.18; Si 1.95 -1.59 -1.09; W 2.28 -1.10 1.32; Si 1.85 1.64 -1.57; Si -2.70 -0.91 0.77; W 1.03 1.33 2.58; Si -1.07 2.59 1.35; W -2.83 1.35 -0.26; Si 1.39 2.85 0.45; W -2.01 0.61 2.68; Si 0.57 -2.01 -2.91"}, "moving_most_across_the_top": "Si, 2.6 Å from the guest", "at_the_end": {"neighbours": {"Si": {"count": 8, "shortest_Å": 2.66, "mean_Å": 2.88}, "W": {"count": 2, "shortest_Å": 3.43, "mean_Å": 3.57}}, "charge_e": 0.8, "volume_Å³": 7.7, "moment_μB": 0.0}, "jump_Å": 3.3, "neighbours_left_behind": 9, "other_atoms_that_moved_over_1_Å": ["Si 1.5", "Si 1.3", "Si 1.1", "Si 1.0"], "band": [[0.0, 0.0], [0.1, 0.21], [0.2, 0.46], [0.5, -0.49], [1.4, -0.9], [1.9, -0.71], [2.3, -0.15], [2.7, -0.32], [2.9, -0.55], [3.1, -0.89], [3.3, -1.0]], "other_bands'_tops_eV": ["0.46"], "moved_with_spin": false, "rise_in_the_cell's_pressure_from_start_to_top_GPa": -0.1, "estimated_change_at_a_relaxed_volume_eV": {"barrier": 0.0}}, "notes_on_the_results": {"doubts": ["At the end, a host atom lies over 1 Å from its place in the hop of the host's own atom."]}}, {"hop": 3, "cell": 2, "between_sites_of": "W", "no_barrier": "From both sites the guest relaxed to within 1 Å of one place, so it makes no hop between them.", "no_binding": "The guest's places with and without the vacancy are 1.5 Å apart, so the difference between two sites might count as binding.", "doubts": ["At the start, the guest lies over 1 Å from its place in the hop of the host's own atom."], "substitution_energy_eV": {"PBEsol": 1.88, "RPBE": 1.84}, "barrier_of_the_host's_own_atom_eV": {"r²SCAN": 1.42, "PBEsol": 1.6, "RPBE": 1.46}, "vacancy's_formation_energy_with_no_guest_eV": {"PBEsol": 1.51, "RPBE": 1.26}, "in_r²SCAN": {"with_no_vacancy": {"distance_from_the_site_Å": 0.3, "neighbours": {"Si": {"count": 7, "shortest_Å": 2.54, "mean_Å": 2.75}, "W": {"count": 6, "shortest_Å": 2.82, "mean_Å": 3.16}}, "charge_e": 0.76, "volume_Å³": 6.7, "moment_μB": 0.0}, "at_the_start": {"neighbours": {"Si": {"count": 5, "shortest_Å": 2.75, "mean_Å": 2.88}, "W": {"count": 3, "shortest_Å": 3.39, "mean_Å": 3.56}}, "charge_e": 0.82, "volume_Å³": 8.4, "moment_μB": 0.0, "atoms_near": "Si -0.01 1.03 -2.55; Si -1.60 -1.99 1.03; Si 2.27 1.15 1.32; Si -1.10 0.56 2.66; Si 2.47 -1.44 -1.18; Si -3.06 1.03 -0.27; Si 2.50 0.98 -1.83; Si 0.27 -2.09 2.57; Si 1.59 -2.89 0.51; W 0.47 2.68 2.01; Si -1.58 2.98 0.73; Si -0.73 -1.35 -3.11; Si -1.09 -3.13 -1.12"}}}, {"hop": 4, "cell": 3, "between_sites_of": "W", "no_binding": "The guest's places with and without the vacancy are 1.4 Å apart, so the difference between two sites might count as binding.", "doubts": ["At the start, the guest lies over 1 Å from its place in the hop of the host's own atom."], "substitution_energy_eV": {"r²SCAN": 2.39, "PBEsol": 2.56}, "barrier_of_the_host's_own_atom_eV": {"r²SCAN": 2.56, "PBEsol": 2.48, "RPBE": 2.4}, "vacancy's_formation_energy_with_no_guest_eV": {"r²SCAN": 1.39, "PBEsol": 1.53, "RPBE": 1.28}, "in_r²SCAN": {"with_no_vacancy": {"distance_from_the_site_Å": 0.6, "neighbours": {"Si": {"count": 9, "shortest_Å": 2.71, "mean_Å": 2.83}, "W": {"count": 3, "shortest_Å": 2.9, "mean_Å": 3.16}}, "charge_e": 0.78, "volume_Å³": 7.0, "moment_μB": 0.0}, "at_the_start": {"neighbours": {"Si": {"count": 9, "shortest_Å": 2.58, "mean_Å": 2.86}, "W": {"count": 3, "shortest_Å": 3.02, "mean_Å": 3.3}}, "charge_e": 0.78, "volume_Å³": 7.3, "moment_μB": 0.0}, "at_the_top": {"neighbours": {"Si": {"count": 9, "shortest_Å": 2.63, "mean_Å": 2.81}, "W": {"count": 3, "shortest_Å": 2.94, "mean_Å": 3.38}}, "charge_e": 0.79, "volume_Å³": 7.4, "moment_μB": 0.0, "atoms_near": "Si -0.51 0.90 -2.42; Si -1.96 -1.83 0.11; Si 1.86 -0.76 1.79; Si -0.44 -1.34 2.36; Si 2.31 1.29 0.90; Si -1.30 -1.39 -2.11; Si -0.75 1.14 2.56; W 1.78 1.80 -1.50; Si -2.71 0.24 1.25; Si -0.51 2.87 -0.88; Si 1.95 -0.37 -2.76; W 0.57 3.14 1.45; Si -2.85 2.10 -0.38"}, "moving_most_across_the_top": "the guest", "at_the_end": {"neighbours": {"Si": {"count": 10, "shortest_Å": 2.59, "mean_Å": 2.74}, "W": {"count": 3, "shortest_Å": 3.04, "mean_Å": 3.24}}, "charge_e": 0.78, "volume_Å³": 6.6, "moment_μB": 0.0}, "jump_Å": 2.24, "neighbours_left_behind": 6, "other_atoms_that_moved_over_1_Å": ["Si 2.4", "Si 1.1"], "band": [[0.0, 0.0], [0.1, 0.28], [0.1, 0.58], [0.2, 0.57], [0.3, 0.71], [0.6, 0.78], [1.2, 1.02], [1.7, 1.09], [1.9, 0.98], [2.2, 0.63], [2.2, 0.65]], "band's_warnings": ["neb_end_point"], "moved_with_spin": false, "rise_in_the_cell's_pressure_from_start_to_top_GPa": 0.17, "estimated_change_at_a_relaxed_volume_eV": {"barrier": -0.01}}}], "run_times": ["r²SCAN relaxations and elastic bands in our DFT code, for a hop into a vacancy, 4 runs (107 atoms): 31 to 55 s each on one H200.", "searches for lower electronic states, and single points in r²SCAN, PBEsol and RPBE, in our DFT code, 6 runs (107 to 108 atoms): 21 to 77 s each on one H200.", "a search for paths on the learned potential PET-MAD-S 1.6, 4 runs (107 atoms): 57 to 592 s each on 4 vCPUs (Intel Xeon).", "r²SCAN relaxations and elastic bands in our DFT code, for a hop into a vacancy, 4 runs (107 atoms): 24 to 89 s each on one H100.", "searches for lower electronic states, and single points in r²SCAN, PBEsol and RPBE, in our DFT code, 10 runs (107 to 108 atoms): 24 to 82 s each on one H100.", "r²SCAN relaxations in our DFT code, of a guest on the host's site, 4 runs (108 atoms): 122 to 942 s each on 8 vCPUs (Intel Xeon).", "r²SCAN relaxation of an element's crystal in our DFT code, 2 runs (1 atoms): 8 to 9 s each on 8 vCPUs (AMD EPYC).", "PBEsol relaxation of an element's crystal in our DFT code, 2 runs (1 atoms): 6 to 7 s each on 8 vCPUs (AMD EPYC).", "RPBE relaxation of an element's crystal in our DFT code, 2 runs (1 atoms): 7 to 8 s each on 8 vCPUs (AMD EPYC)."]}